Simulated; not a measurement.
{"formula": "Ca5MgSe6", "space_group": "C2/m", "property": "dielectric response", "method": {"name": "r²SCAN perturbation theory for the field, and r²SCAN+rVV10 finite displacements for the vibrations, at 0 K", "program": "dft", "known_error": "In our tests against measurements, in r²SCAN, electronic permittivities of main-group and closed-shell compounds were typically 4% too high (65 crystals), and static ones under 20 were 4% off (85, mostly measured at room temperature)."}, "notes": ["The indices and the reflectance, at normal incidence, hold well below the gap and above the vibrations, and the polarisability is by Clausius and Mossotti's relation. A single permittivity is a mean over directions, and the single index and the reflectance follow from the mean electronic permittivity. The principal indices are listed lowest first, and the birefringence is their spread.", "Tensors have x along a and y in the plane of a and b, and a Born tensor is that of the atom at its site's listed position, with a row for each direction of the field. An element's sites are numbered in the structure's order.", "The listed frequencies are harmonic, at Γ and transverse, with each degenerate set given once. Stability away from Γ wasn't calculated.", "The remaining notes are on the crystal's structure and ground state.", "The gap in r²SCAN+rVV10 is typically 20 to 30% too narrow, by our tests."], "values": {"static_permittivity": 12.4, "electronic_permittivity": 5.24, "ionic_permittivity": 7.18, "refractive_index": 2.29, "principal_refractive_indices": [2.288, 2.288, 2.289], "birefringence": 0.001, "reflectance_below_the_gap": 0.153, "electronic_polarisability_Å3_per_formula_unit": 41.7, "static_permittivity_tensor": [[12.4, 0, 0], [0, 12.3, 0], [0, 0, 12.5]], "electronic_permittivity_tensor": [[5.24, 0, 0], [0, 5.23, 0], [0, 0, 5.24]], "born_charges_e": [{"site": "Ca1", "mean": 2.34, "tensor": [[2.38, 0, 0.03], [0, 2.25, 0], [0.03, 0, 2.38]]}, {"site": "Ca2", "mean": 2.33, "tensor": [[2.28, 0, -0.02], [0, 2.35, 0], [-0.01, 0, 2.38]]}, {"site": "Ca3", "mean": 2.32, "tensor": [[2.35, 0, 0], [0, 2.36, 0], [0, 0, 2.24]]}, {"site": "Mg", "mean": 2.46, "tensor": [[2.46, 0, -0.01], [0, 2.45, 0], [0, 0, 2.48]]}, {"site": "Se1", "mean": -2.35, "tensor": [[-2.36, 0, 0.04], [0, -2.34, 0], [0.04, 0, -2.34]]}, {"site": "Se2", "mean": -2.35, "tensor": [[-2.34, 0.01, -0.02], [0.01, -2.35, 0.03], [-0.02, 0.03, -2.36]]}], "infrared_active_frequencies_cm-1": [116, 117, 119, 120, 144, 148, 150, 156, 157, 157, 170, 181, 190, 201, 207, 218, 222, 269], "permittivity_that_each_adds": [0.04, 0.01, 0.06, 0.16, 0.46, 0.71, 0.02, 0.06, 0.09, 1.5, 0.84, 0.18, 1.17, 0.88, 0.8, 0.18, 0.02, 0.0], "other_optical_frequencies_cm-1": [98, 101, 114, 120, 121, 128, 139, 146, 166, 169, 187, 199, 215, 216, 222], "highest_polar_longitudinal_frequency_cm-1": 279}, "structure": {"cell": {"a": 7.151, "b": 12.388, "c": 7.148, "beta": 109.49}, "sites": [["Ca", "2a", 0, 0, 0], ["Ca", "4g", 0, 0.3319, 0], ["Ca", "4h", 0, 0.1663, 0.5], ["Mg", "2d", 0, 0.5, 0.5], ["Se", "4i", 0.2591, 0, 0.7428], ["Se", "8j", 0.2426, 0.3386, 0.7437]], "relaxed_in": "r²SCAN+rVV10", "starting_structure": "a calculated one from the Alexandria database"}, "ground_state": {"method": "r²SCAN+rVV10", "program": "dft", "energy_above_hull_meV_per_atom": 19, "magnetic_order": "none"}, "notes_on_the_results": {"notes": ["Of the 7.18 that the ions add to the mean permittivity, 1.50 comes from the vibration at 157 cm⁻¹ (kinetic energy 50% Ca, 27% Mg and 23% Se), 1.17 from that at 190 cm⁻¹ (60% Ca, 26% Se and 14% Mg) and 0.88 from that at 201 cm⁻¹ (65% Ca and 33% Se). The lowest vibration that adds 0.1 or more is at 120 cm⁻¹ (85% Se), and adds 0.16. The polar vibrations' mean frequency, weighted by what each adds and taken over inverse squares, is 169 cm⁻¹.", "The lowest optical vibration's kinetic energy is 95% Se, and the highest one's 84% Ca and 16% Mg.", "The structure's symmetry forbids piezoelectricity."]}, "run_times": {"this_property": ["r²SCAN+rVV10 finite-difference Γ-point phonons with their ground state (12 atoms, 36 k-points): 97 s on 16 vCPUs (Intel Xeon).", "r²SCAN DFPT permittivity and Born charges with their ground state (12 atoms, 36 k-points, further k-points of its own for the field's response): 35 s on 16 vCPUs (AMD EPYC).", "Together these used 35 vCPU-minutes."]}}